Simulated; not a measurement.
{"material": "amorphous Hf₇₇Si₂₃ oxynitride with 29% N", "family": "amorphous high-κ oxides", "design": {"base": "Hf", "second": "Si", "second_percent": 23, "third": null, "third_percent": 0, "fourth": null, "fourth_percent": 0, "nitrogen": 29}, "nominal_atomic_percent": {"Hf": 28.03, "N": 18.44, "O": 45.15, "Si": 8.37}, "method": "One cell of this glass, which learned potentials quenched from the melt and DFT then relaxed. One cell's values scatter about the glass's. Springs kept the hot anions from pairing. So fast a quench leaves more disorder than a real glass has, and the composition may really crystallise or unmix. VASP then calculated the cells in r²SCAN+rVV10 at one k-point, without spin. A cell counts as relaxed if no force is over 0.15 eV/Å. A learned potential proposes how the ions follow a strain or a field, and directions in which it slides are pinned. That can leave one cell's modulus a fifth too high. The moduli are Voigt's averages, an upper bound. Neighbours are counted within 1.32 times the cation's usual distance to its three nearest anions, and their means are over the cations. The mean bond length averages each kind of bond's median. The formation energy is from the elements' crystals and molecules, whose runs had their own cutoff and k-meshes, with no correction. The electrons' responses are plain r²SCAN's. The spectrum is of independent electrons on a finer mesh, with the empty bands raised by HSE06's shift. Tauc's line is fitted where α is 30,000 to 200,000 per cm, and no gap is given where it ends well below the cells' lowest transitions. The index is at 633 nm, from ε∞ in a finite field, with that spectrum's dispersion.", "check_against_measurements": {"summary": "Against measurements on dense films and bulk glasses of oxides and oxynitrides, this method's mean error, and its root-mean-square error in a change, were: density 1% low and 5% (45 cases); Young's modulus 18% low and 21% (29 cases); index 1% high and 3% (34 cases); dielectric constant κ 3% low and 37% (76 cases); Tauc gap 13% low and 23% (31 cases, and 1 with no value). Over amorphous materials of all sorts, they were 1% high and 2% for 50 bond lengths, and 1% high and 13% for 53 coordination numbers. No formation energy or thermal conductivity was compared.", "properties": {"density": {"bar": "met", "least_change_taken_as_resolved": "12%"}, "Young's modulus": {"bar": "missed, with an error in a change of 21% (23% among films), against a bar of 11% and 64% for predicting no change", "least_change_taken_as_resolved": "26%"}, "refractive index": {"bar": "missed, with an error in a change of 4.1% among films, against a bar of 3.5% and 19% for predicting no change", "least_change_taken_as_resolved": "7%"}, "dielectric constant κ": {"bar": "missed, with an error in a change of 37% (45% among films), against a bar of 15% and 90% for predicting no change", "least_change_taken_as_resolved": "57%"}, "Tauc gap": {"bar": "missed, with an error in a change of 23%, against a bar of 9% and 39% for predicting no change", "least_change_taken_as_resolved": "26%"}, "mean bond length": {"bar": "missed, with an error in a change of 2.7% among films, against a bar of 2% and 22% for predicting no change", "least_change_taken_as_resolved": "4%"}, "mean coordination number": {"bar": "missed, with an error in a change of 13% (15% among films), against a bar of 10% and 69% for predicting no change", "least_change_taken_as_resolved": "17%"}}}, "atoms_in_the_cell": {"Hf": 28, "N": 18, "O": 45, "Si": 8}, "density_g_per_cm3": 8.606, "youngs_modulus_gpa": 129.748, "mean_coordination": 5.722, "mean_bond_length_angstrom": 2.053, "formation_energy_ev_per_atom": -2.934, "static_dielectric_constant": 20.363, "refractive_index": 2.22, "tauc_gap_ev": 3.894, "bulk_modulus_gpa": 130.392, "shear_modulus_gpa": 48.625, "electronic_dielectric_constant": 4.719, "hse06_gap_between_levels_at_gamma_ev": 3.784, "failures": [], "structure_from_the_learned_potential": {"cubic_cell_side_angstrom": 10.63, "positions_angstrom": {"Hf": [[10.48, 8.646, 8.195], [7.897, 10.061, 5.723], [7.64, 2.385, 4.766], [3.035, 0.569, 4.91], [5.084, 7.127, 0.33], [7.56, 3.798, 1.714], [4.806, 4.63, 3.7], [2.141, 1.509, 9.036], [6.597, 7.097, 8.313], [10.547, 3.843, 7.312], [1.479, 6.87, 6.049], [3.021, 1.739, 1.532], [3.921, 8.77, 8.236], [4.565, 3.893, 9.543], [6.906, 7.055, 2.871], [7.406, 9.646, 10.039], [8.937, 6.755, 6.144], [1.672, 6.145, 9.044], [5.751, 10.121, 2.91], [3.146, 7.969, 3.151], [9.844, 5.148, 3.53], [5.136, 8.01, 5.48], [5.191, 1.228, 7.598], [1.663, 9.009, 10.609], [8.796, 1.276, 8.467], [5.856, 1.413, 0.451], [9.168, 7.023, 0.335], [0.063, 2.287, 4.427]], "N": [[3.975, 2.032, 10.322], [0.308, 7.547, 10.058], [2.006, 7.85, 7.807], [0.852, 9.443, 3.569], [10.335, 8.381, 5.961], [4.971, 8.075, 2.24], [9.432, 3.099, 0.583], [6.6, 0.707, 9.194], [3.168, 7.459, 5.106], [1.824, 5.086, 7.153], [9.042, 3.298, 3.509], [3.314, 2.9, 7.942], [9.09, 0.349, 10.315], [9.59, 0.3, 4.909], [1.795, 1.38, 3.466], [4.725, 1.059, 2.212], [5.669, 8.494, 9.472], [1.905, 10.605, 1.182]], "O": [[5.697, 6.273, 4.439], [6.889, 0.559, 4.239], [8.533, 3.368, 8.189], [1.528, 10.449, 5.965], [4.081, 9.668, 4.14], [0.98, 4.85, 1.254], [10.111, 5.143, 5.598], [6.193, 3.405, 0.253], [3.734, 4.173, 5.316], [7.242, 7.594, 0.849], [10.291, 6.552, 7.678], [8.754, 5.533, 1.707], [4.872, 7.106, 7.273], [5.96, 5.484, 1.954], [6.331, 3.35, 3.386], [1.061, 4.142, 3.634], [1.447, 2.565, 0.107], [0.215, 2.061, 8.335], [3.319, 3.627, 2.321], [1.049, 10.14, 9.05], [9.005, 10.084, 7.652], [6.786, 8.718, 4.203], [3.58, 0.134, 8.43], [1.439, 2.842, 5.972], [7.654, 1.723, 1.622], [9.487, 2.635, 6.02], [9.588, 8.094, 1.985], [8.412, 6.481, 4.18], [3.325, 8.053, 10.208], [0.563, 6.794, 3.797], [6.623, 10.142, 1.116], [1.602, 7.843, 1.754], [5.108, 9.695, 6.73], [3.103, 5.898, 2.829], [5.908, 3.353, 8.075], [5.885, 5.737, 9.632], [7.259, 1.158, 6.667], [3.293, 5.399, 10.009], [6.955, 3.849, 5.853], [7.377, 8.067, 6.565], [7.686, 5.584, 7.454], [4.426, 1.562, 5.768], [10.134, 0.924, 2.21], [8.446, 7.931, 9.211], [0.253, 4.608, 9.421]], "Si": [[0.209, 9.825, 5.179], [0.295, 3.715, 0.175], [2.079, 4.673, 2.479], [0.946, 0.211, 2.533], [7.248, 4.001, 7.416], [2.744, 3.756, 6.545], [0.346, 8.03, 2.788], [9.162, 1.449, 0.962]]}}, "structure_relaxed_by_dft": {"cubic_cell_side_angstrom": 10.613, "positions_angstrom": {"Hf": [[10.455, 8.635, 8.164], [7.875, 10.03, 5.715], [7.659, 2.351, 4.764], [3.053, 0.549, 4.911], [5.012, 7.067, 0.307], [7.537, 3.765, 1.706], [4.829, 4.613, 3.698], [2.135, 1.525, 9.027], [6.568, 7.104, 8.279], [10.531, 3.921, 7.343], [1.469, 6.831, 6.029], [3.023, 1.742, 1.553], [3.894, 8.774, 8.169], [4.584, 3.89, 9.545], [6.912, 7.033, 2.83], [7.385, 9.61, 10.025], [8.909, 6.716, 6.107], [1.718, 6.191, 9.078], [5.744, 10.105, 2.909], [3.108, 7.971, 3.123], [9.861, 5.13, 3.467], [5.132, 7.985, 5.433], [5.191, 1.253, 7.581], [1.653, 9.027, 10.583], [8.795, 1.294, 8.431], [5.839, 1.392, 0.434], [9.128, 6.96, 0.277], [0.099, 2.324, 4.506]], "N": [[3.965, 2.015, 10.314], [0.279, 7.581, 10.024], [1.965, 7.847, 7.771], [0.822, 9.418, 3.56], [10.291, 8.355, 5.937], [4.948, 8.043, 2.214], [9.406, 3.072, 0.581], [6.59, 0.696, 9.155], [3.156, 7.446, 5.083], [1.854, 5.097, 7.209], [9.082, 3.279, 3.518], [3.341, 2.903, 7.957], [9.074, 0.319, 10.273], [9.556, 0.331, 4.91], [1.78, 1.377, 3.491], [4.741, 1.085, 2.23], [5.6, 8.478, 9.45], [1.932, 10.572, 1.221]], "O": [[5.714, 6.257, 4.421], [6.865, 0.541, 4.257], [8.517, 3.397, 8.211], [1.515, 10.424, 5.947], [4.08, 9.632, 4.121], [0.919, 4.835, 1.355], [10.127, 5.13, 5.572], [6.194, 3.381, 0.233], [3.74, 4.193, 5.328], [7.227, 7.577, 0.804], [10.254, 6.486, 7.659], [8.709, 5.503, 1.684], [4.84, 7.115, 7.238], [5.936, 5.45, 1.939], [6.352, 3.333, 3.388], [1.106, 4.151, 3.718], [1.469, 2.595, 0.132], [0.224, 2.124, 8.371], [3.314, 3.613, 2.358], [1.048, 10.146, 9.019], [8.998, 10.078, 7.617], [6.806, 8.683, 4.157], [3.575, 0.155, 8.397], [1.452, 2.867, 6.027], [7.638, 1.698, 1.627], [9.479, 2.632, 6.077], [9.544, 8.026, 1.952], [8.417, 6.439, 4.142], [3.238, 7.956, 10.111], [0.591, 6.782, 3.777], [6.585, 10.117, 1.105], [1.57, 7.833, 1.714], [5.091, 9.696, 6.679], [3.114, 5.906, 2.811], [5.901, 3.353, 8.055], [5.904, 5.718, 9.598], [7.261, 1.172, 6.663], [3.343, 5.407, 10.079], [6.963, 3.832, 5.831], [7.352, 8.05, 6.531], [7.648, 5.586, 7.415], [4.426, 1.584, 5.742], [10.107, 0.87, 2.175], [8.412, 7.913, 9.151], [0.254, 4.675, 9.481]], "Si": [[0.179, 9.813, 5.167], [0.285, 3.712, 0.206], [2.088, 4.673, 2.532], [0.94, 0.218, 2.546], [7.241, 3.997, 7.397], [2.768, 3.771, 6.575], [0.322, 8.009, 2.76], [9.142, 1.417, 0.946]]}}, "run_times": ["melt and quench on the learned potential PET-MAD-S 1.6 (with VASP's single points, to correct its pressure), 6 runs (96 to 99 atoms): 6,655 to 10,117 s each on 4 vCPUs (AMD EPYC).", "r²SCAN+rVV10 relaxation in VASP, 6 runs (96 to 99 atoms): 291 to 3,542 s each on 16 vCPUs (AMD EPYC, Intel Xeon).", "r²SCAN response to a field in VASP, 4 runs (96 to 99 atoms): 1,149 to 2,459 s each on 16 vCPUs (AMD EPYC, Intel Xeon).", "r²SCAN+rVV10 force constants in VASP, 4 runs (96 to 99 atoms): 609 to 772 s each on 16 vCPUs (AMD EPYC).", "r²SCAN+rVV10 elastic constants in VASP, 6 runs (96 to 99 atoms): 822 to 2,411 s each on 16 vCPUs (AMD EPYC).", "HSE06 levels in VASP, 4 runs (96 to 99 atoms): 136 to 252 s each on 16 vCPUs (AMD EPYC, Intel Xeon).", "r²SCAN optical spectrum in VASP, 4 runs (96 to 99 atoms): 475 to 1,204 s each on 16 vCPUs (AMD EPYC, Intel Xeon)."]}